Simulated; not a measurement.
{"material": "ZrO2 with Ti on 6.25% of the cation sites, as a (111) film at -1% biaxial strain", "wanted": "its permittivity, stiffness and piezoelectric constants", "series": ["Fluorite oxides with 2 Ti on cation sites, in a cell of 32 formula units, as a (111) film at -1% strain: the host changes", "ZrO2 with 2 X on cation sites, in a cell of 32 formula units, as a (111) film at -1% strain: the element X changes", "ZrO2 with 2 Ti on cation sites, in a cell of 32 formula units, as a (111) film: the strain changes"], "method": "Plane-wave PAW DFT in our DFT code, at 0 K, in a neutral periodic cell of 32 formula units, Zr30Ti2O64, with a smooth cutoff centred at 570 eV (510 in HSE06). Structures were searched with the learned potential PET-MAD, and relaxed on the forces of r²SCAN+rVV10. The cations are in one fixed quasi-random arrangement. The search for the tetragonal phase leans against forms in which Hf and Zr lose their eighth bond, so such a form can lie lower. The film is a bulk cell with no surfaces, whose plane is held at this strain from the same composition's stress-free polar phase (positive is tensile). It can stretch and shear out of that plane. The other phases are clamped to that plane, each in the lowest of the orientations that fit it best. One that wasn't found may last in an orientation that fits less well. Values in r²SCAN, PBEsol and LDA are each relaxed again in that functional, on its own lattice. Gaps are between the last filled and the first empty level on four k-points that include Γ, after a search for lower electronic states, and HSE06's are on the r²SCAN+rVV10 structures. Optical permittivities and Born charges are by perturbation theory, on k-points that our DFT code refines. The ions' harmonic response, the stiffness and the Berry phases are by finite differences on the k-point (¼, ¼, ¼).", "definitions": "Permittivities are relative and at fixed strain, stiffnesses are at fixed field, and piezoelectric constants are the proper ones. All are those of one domain, with no part from moving walls, hopping defects or a change of phase. Axes 1, 2 and 3 are x, y and z, which lie along or near each cell's a, b and c. In the polar phase a is the long axis, and c points along the polarisation as counted from the fluorite structure. The tetragonal phase has a cell like the fluorite's, and its fourfold axis is that of its largest shift, which is usually a. d33f is along the normal of the film, with the plane across it clamped. A mean is a third of the trace. Stiffnesses are the slopes of the stress in the strained state, and C13 is that of σ3. The effective polar frequency is that at which one vibration with all the Born charges' strength would give the ions' part of the permittivity. The shifts are means along axis 3, for a field or a strain along it, and linearity is tested only there. Coordinations are Hoppe's effective ones.", "known_errors": ["Mean errors of r²SCAN+rVV10 against measurements at room temperature, with marks that were set beforehand: monoclinic and polar fluorites' static permittivity, 17% on 4 values (mark 25%); bulk yttria-stabilised zirconia's static permittivity, 21% on 4 values (mark 20%) and 44% on 1 change with doping, which misses; doped tetragonal and cubic films' static permittivity, 41% on 6 values (mark 25%), which misses; yttria-stabilised zirconia's optical permittivity, 9% on 1 value (mark 10%).", "For HfO2 and its alloys alone, the sizes were off by these amounts: static permittivity −31 to +145% (8 values).", "For ZrO2 and its alloys alone, the sizes were off by these amounts: static permittivity −11 to +27% (6 values); optical permittivity +9% (1 value).", "Laboratories differ by up to about half on these permittivities. Stiffnesses, piezoelectric constants, strained films and uncompensated vacancies weren't checked against measurements.", "Against denser k-meshes, in one or two doped cells, the semilocal permittivities, stiffnesses and e33 moved by 0.2% at most, and the shears' e by under 2%, but the one k-point splits tetragonal HfO2's two equal principal values by up to 6%.", "In 16 polar cells VASP, along our DFT code's patterns of shifts, differed on average by 2.9% in the ions' part of ε33, 3.7% in e33 and 0.6% in C33.", "In 3 doped hafnias, the standard deviation between two or three quasi-random arrangements was 0 to 2% in the monoclinic phase's mean static permittivity, 1 to 5% in the polar one's, 18 to 39% in the tetragonal one's and 7 to 43% in e33.", "In 5 doped zirconias, the standard deviation between two or three quasi-random arrangements was 0 to 1% in the monoclinic phase's mean static permittivity, 1 to 10% in the polar one's, 2 to 7% in the tetragonal one's and 3 to 32% in e33."], "doubts": ["Some of these results are doubtful; see the notes after them."], "phases": {"polar orthorhombic (Pca2₁)": {"mean_static_permittivity": {"r²SCAN+rVV10": 26.2, "r²SCAN": 27.4, "PBEsol": 27.4, "LDA": 25.4}, "static_permittivity_normal_to_the_film": {"r²SCAN+rVV10": 26.8, "r²SCAN": 27.9, "PBEsol": 28.2, "LDA": 26.1}, "static_permittivity_11_22_33": {"r²SCAN+rVV10": [22.3, 28.0, 28.2], "r²SCAN": [22.9, 29.4, 29.8], "PBEsol": [23.6, 30.1, 28.6], "LDA": [22.0, 27.7, 26.3]}, "mean_optical_permittivity": {"r²SCAN+rVV10": 5.18, "r²SCAN": 5.15, "PBEsol": 5.66, "LDA": 5.64}, "e33_C_per_m2": {"r²SCAN+rVV10": -2.06, "r²SCAN": -2.01, "PBEsol": -1.9, "LDA": -2.1}, "e31_C_per_m2": {"r²SCAN+rVV10": -2.01, "r²SCAN": -2.58, "PBEsol": -1.81, "LDA": -1.33}, "e32_C_per_m2": {"r²SCAN+rVV10": -2.28, "r²SCAN": -2.42, "PBEsol": -2.11, "LDA": -1.95}, "e15_C_per_m2": {"r²SCAN+rVV10": -0.34, "r²SCAN": -0.45, "PBEsol": -0.34, "LDA": -0.23}, "e24_C_per_m2": {"r²SCAN+rVV10": 0.76, "r²SCAN": 0.72, "PBEsol": 0.82, "LDA": 0.83}, "d33f_pm_per_V": {"r²SCAN+rVV10": -2.52, "r²SCAN": -3.02, "PBEsol": -2.22, "LDA": -1.88}, "C11_C22_C33_GPa": {"r²SCAN+rVV10": [378, 384, 367], "r²SCAN": [336, 378, 370], "PBEsol": [370, 373, 357], "LDA": [416, 394, 366]}, "C23_C13_C12_GPa": {"r²SCAN+rVV10": [122, 107, 147], "r²SCAN": [118, 90, 125], "PBEsol": [123, 111, 148], "LDA": [132, 131, 174]}, "C44_C55_C66_GPa": {"r²SCAN+rVV10": [87, 90, 129], "r²SCAN": [84, 81, 122], "PBEsol": [81, 85, 123], "LDA": [87, 96, 135]}, "gap_eV": {"r²SCAN+rVV10": 3.45, "r²SCAN": 3.44, "PBEsol": 3.05, "LDA": 3.08, "HSE06": 4.72}, "lattice_constants_A": {"r²SCAN+rVV10": [5.239, 5.019, 5.048], "r²SCAN": [5.259, 5.031, 5.064], "PBEsol": [5.225, 5.009, 5.036], "LDA": [5.179, 4.974, 4.994]}, "what_explains_them_in_r²SCAN+rVV10": {"angles_deg": [89.3, 89.3, 89.4], "volume_per_cation_site_A3": 33.18, "density_g_per_cm3": 6.031, "by_element": {"Ti": {"coordination": 6.0, "bond_A": 2.018, "bader_charge_e": 2.35, "mean_born_charge_e": 5.26, "shift_against_O_pm_per_MV_per_cm": 1.09, "shift_against_O_pm_per_percent_of_strain": -1.55}, "Zr": {"coordination": 6.8, "bond_A": 2.137, "bader_charge_e": 2.69, "mean_born_charge_e": 5.4, "shift_against_O_pm_per_MV_per_cm": 0.91, "shift_against_O_pm_per_percent_of_strain": -1.38}, "O": {"coordination": 3.4, "bond_A": 2.126, "bader_charge_e": -1.33, "mean_born_charge_e": -2.69}}, "mean_stress_in_the_plane_GPa": -3.9, "anions'_mean_polar_shift_A": 0.295, "effective_polar_frequency_per_cm": 306, "ions'_part_of_the_permittivity_33": {"linear": 23.1, "between fields of ±1 MV/cm": 23.1}, "with_the_ions_clamped": {"e33_C_per_m2": 0.67, "C33_GPa": 433}, "ions'_part_of_e33_C_per_m2": {"linear": -2.74, "between strains of ±0.5%": -2.75}}}, "tetragonal (P4₂/nmc)": {"orientation": "It has its fourfold axis at about 55° to the film's normal.", "mean_static_permittivity": {"r²SCAN+rVV10": 51.6, "r²SCAN": 52.4, "PBEsol": 61.3, "LDA": 44.7}, "static_permittivity_normal_to_the_film": {"r²SCAN+rVV10": 65.5, "r²SCAN": 63.5, "PBEsol": 81.6, "LDA": 54.1}, "static_permittivity's_principal_values": {"r²SCAN+rVV10": [18.9, 48.9, 86.9], "r²SCAN": [18.8, 53.2, 85.1], "PBEsol": [20.3, 53.2, 110.4], "LDA": [21.8, 44.1, 68.4]}, "mean_optical_permittivity": {"r²SCAN+rVV10": 5.15, "r²SCAN": 5.11, "PBEsol": 5.62, "LDA": 5.68}, "gap_eV": {"r²SCAN+rVV10": 3.84, "r²SCAN": 3.85, "PBEsol": 3.42, "LDA": 3.37, "HSE06": 5.12}, "lattice_constants_A": {"r²SCAN+rVV10": [5.223, 5.063, 5.066], "r²SCAN": [5.252, 5.079, 5.082], "PBEsol": [5.204, 5.053, 5.056], "LDA": [5.109, 5.006, 5.016]}, "share_of_Hf_and_Zr_with_eight_bonds_of_those_that_vacancies_allow": {"r²SCAN+rVV10": 0.8, "r²SCAN": 0.77, "PBEsol": 0.8, "LDA": 1.0}, "what_explains_them_in_r²SCAN+rVV10": {"angles_deg": [88.6, 89.3, 89.1], "volume_per_cation_site_A3": 33.48, "density_g_per_cm3": 5.978, "by_element": {"Ti": {"coordination": 4.2, "bond_A": 1.891, "bader_charge_e": 2.33, "mean_born_charge_e": 5.15, "shift_against_O_pm_per_MV_per_cm": 2.78}, "Zr": {"coordination": 6.5, "bond_A": 2.144, "bader_charge_e": 2.7, "mean_born_charge_e": 5.45, "shift_against_O_pm_per_MV_per_cm": 2.5}, "O": {"coordination": 3.1, "bond_A": 2.125, "bader_charge_e": -1.34, "mean_born_charge_e": -2.71}}, "mean_stress_in_the_plane_GPa": -1.0, "anions'_mean_tetragonal_shift_along_a_b_c_A": [0.29, 0.0, 0.05], "effective_polar_frequency_per_cm": 205, "ions'_part_of_the_permittivity_33": {"linear": 62.2, "between fields of ±1 MV/cm": 61.5}}}, "monoclinic (P2₁/c)": {"orientation": "It has its long axis (when stress-free) at about 55° to the film's normal, its twofold axis at about 55° to the film's normal and the normal within its acute angle.", "mean_static_permittivity": {"r²SCAN+rVV10": 24.8, "r²SCAN": 25.0, "PBEsol": 25.3, "LDA": 24.6}, "static_permittivity_normal_to_the_film": {"r²SCAN+rVV10": 22.3, "r²SCAN": 22.4, "PBEsol": 23.1, "LDA": 22.7}, "static_permittivity's_principal_values": {"r²SCAN+rVV10": [17.3, 24.5, 32.6], "r²SCAN": [17.5, 24.9, 32.6], "PBEsol": [18.2, 25.0, 32.5], "LDA": [17.8, 24.0, 31.9]}, "mean_optical_permittivity": {"r²SCAN+rVV10": 4.95, "r²SCAN": 4.93, "PBEsol": 5.39, "LDA": 5.39}, "gap_eV": {"r²SCAN+rVV10": 3.79, "r²SCAN": 3.77, "PBEsol": 3.35, "LDA": 3.34, "HSE06": 5.07}, "lattice_constants_A": {"r²SCAN+rVV10": [5.06, 5.165, 5.377], "r²SCAN": [5.075, 5.179, 5.399], "PBEsol": [5.054, 5.157, 5.368], "LDA": [5.011, 5.119, 5.311]}, "what_explains_them_in_r²SCAN+rVV10": {"angles_deg": [84.3, 87.7, 89.8], "volume_per_cation_site_A3": 34.93, "density_g_per_cm3": 5.729, "by_element": {"Ti": {"coordination": 5.2, "bond_A": 1.957, "bader_charge_e": 2.36, "mean_born_charge_e": 5.3, "shift_against_O_pm_per_MV_per_cm": 0.66}, "Zr": {"coordination": 6.3, "bond_A": 2.125, "bader_charge_e": 2.69, "mean_born_charge_e": 5.36, "shift_against_O_pm_per_MV_per_cm": 0.51}, "O": {"coordination": 3.2, "bond_A": 2.115, "bader_charge_e": -1.33, "mean_born_charge_e": -2.68}}, "mean_stress_in_the_plane_GPa": 0.0, "effective_polar_frequency_per_cm": 309, "ions'_part_of_the_permittivity_33": {"linear": 13.3, "between fields of ±1 MV/cm": 13.3}}}}, "changes": {"from": "ZrO2 with Ti on 6.25% of the cation sites, as a (111) film at 0% biaxial strain", "the polar phase's static permittivity normal to the film": {"r²SCAN+rVV10": -0.3, "r²SCAN": -0.4, "PBEsol": -0.3, "LDA": -0.2, "methods_agree_on_the_sign": "too close to tell"}, "the polar phase's e33, in C/m²": {"r²SCAN+rVV10": 0.11, "r²SCAN": 0.01, "PBEsol": 0.09, "LDA": -0.14, "methods_agree_on_the_sign": "no"}, "the polar phase's d33 with its plane clamped, in pm/V": {"r²SCAN+rVV10": -0.23, "r²SCAN": -0.06, "PBEsol": -0.37, "LDA": -0.55, "methods_agree_on_the_sign": "yes"}, "the tetragonal phase's static permittivity normal to the film, with its fourfold axis at about 55° to the film's normal": {"r²SCAN+rVV10": 27.5, "r²SCAN": 22.8, "PBEsol": 41.0, "LDA": 16.6, "methods_agree_on_the_sign": "yes", "note": "In at least one method the other case's tetragonal cell is far from its pure phase."}, "the monoclinic phase's static permittivity normal to the film, with its long axis (when stress-free) at about 55° to the film's normal, its twofold axis at about 55° to the film's normal and the normal within its acute angle": {"r²SCAN+rVV10": -1.0, "r²SCAN": -1.0, "PBEsol": -0.7, "LDA": -0.5, "methods_agree_on_the_sign": "yes", "note": "In at least one method the other case's monoclinic cell is far from its pure phase."}}, "r²SCAN+rVV10_structure_of_the_polar_phase": {"cell_A": [[10.478, 0.058, 0.061], [0.055, 10.038, 0.061], [0.055, 0.058, 10.096]], "fractional_positions": {"Ti": "0.9816 0.9964 0.9990; 0.7682 0.4941 0.7481", "Zr": "0.9842 0.9917 0.4999; 0.0141 0.7603 0.7535; 0.0158 0.7600 0.2493; 0.9827 0.4913 0.9968; 0.9841 0.4927 0.5022; 0.0127 0.2576 0.7504; 0.0154 0.2575 0.2512; 0.7659 0.9889 0.7514; 0.7670 0.9919 0.2464; 0.7370 0.7577 0.9997; 0.7350 0.7578 0.5000; 0.7662 0.4895 0.2507; 0.7345 0.2594 0.9979; 0.7355 0.2618 0.5042; 0.4860 0.9903 0.9984; 0.4857 0.9922 0.4999; 0.5147 0.7555 0.7483; 0.5164 0.7578 0.2510; 0.4855 0.4909 0.9999; 0.4852 0.4920 0.5006; 0.5172 0.2607 0.7517; 0.5170 0.2580 0.2519; 0.2642 0.9908 0.7512; 0.2652 0.9890 0.2494; 0.2319 0.7606 0.0017; 0.2336 0.7590 0.5008; 0.2637 0.4905 0.7501; 0.2648 0.4894 0.2481; 0.2345 0.2555 0.9976; 0.2345 0.2590 0.5004", "O": "0.8665 0.8532 0.8737; 0.8828 0.8540 0.6233; 0.8668 0.8549 0.3724; 0.8897 0.8600 0.1184; 0.9295 0.5861 0.8129; 0.8119 0.5862 0.5757; 0.9325 0.5896 0.3207; 0.8168 0.5894 0.0712; 0.8605 0.3613 0.8693; 0.8822 0.3562 0.6255; 0.8688 0.3538 0.3747; 0.8841 0.3514 0.1214; 0.9359 0.0868 0.8262; 0.8174 0.0907 0.5727; 0.9344 0.0881 0.3180; 0.8201 0.0855 0.0615; 0.6169 0.8865 0.8726; 0.6342 0.8948 0.6241; 0.6178 0.8948 0.3731; 0.6362 0.8924 0.1230; 0.6874 0.6462 0.8119; 0.5623 0.6644 0.5626; 0.6849 0.6595 0.3182; 0.5660 0.6604 0.0651; 0.6169 0.3934 0.8748; 0.6377 0.4005 0.6306; 0.6182 0.3944 0.3768; 0.6340 0.3940 0.1255; 0.6839 0.1578 0.8192; 0.5656 0.1641 0.5668; 0.6871 0.1613 0.3180; 0.5676 0.1581 0.0689; 0.3656 0.8538 0.8747; 0.3830 0.8542 0.6251; 0.3681 0.8539 0.3753; 0.3846 0.8538 0.1243; 0.4333 0.5868 0.8151; 0.3144 0.5881 0.5678; 0.4344 0.5864 0.3151; 0.3144 0.5876 0.0662; 0.3661 0.3545 0.8753; 0.3835 0.3546 0.6250; 0.3677 0.3546 0.3752; 0.3839 0.3523 0.1241; 0.4353 0.0875 0.8166; 0.3150 0.0874 0.5664; 0.4349 0.0875 0.3164; 0.3161 0.0867 0.0659; 0.1105 0.9000 0.8808; 0.1322 0.8948 0.6274; 0.1173 0.8945 0.3756; 0.1335 0.8937 0.1260; 0.1820 0.6622 0.8187; 0.0639 0.6619 0.5683; 0.1848 0.6608 0.3173; 0.0647 0.6572 0.0684; 0.1141 0.3928 0.8732; 0.1328 0.3947 0.6244; 0.1164 0.3945 0.3738; 0.1326 0.3875 0.1225; 0.1865 0.1640 0.8131; 0.0641 0.1612 0.5673; 0.1848 0.1610 0.3157; 0.0622 0.1461 0.0620"}}, "notes_on_the_results": {"doubts": ["In r²SCAN the tetragonal cell has distorted with the cell's own period, and only 77% of the Hf and Zr that could have eight bonds keep them. That can halve its permittivity. The other methods are in a less distorted form.", "In every method the monoclinic cell lies 33 to 39% of the way from the pure phase to the tetragonal phase, so its permittivity can be far from an undistorted one's."]}, "run_times": ["one phase's search with PET-MAD, and its r²SCAN+rVV10 relaxations in our DFT code, 3 runs (96 atoms): 182 to 256 s each on 4 vCPUs (AMD EPYC).", "one phase's search with PET-MAD, and its r²SCAN+rVV10 relaxations in our DFT code, 3 runs (96 atoms): 153 to 259 s each on 8 vCPUs (AMD EPYC).", "one phase's r²SCAN+rVV10 relaxations in our DFT code as a clamped film, with starts and steps from PET-MAD, 3 runs (96 atoms): 169 to 746 s each on 8 vCPUs (AMD EPYC, AMD EPYC 9755, Intel Xeon).", "r²SCAN+rVV10 relaxations and responses to fields and strains, for 3 phases, in our DFT code (96 atoms): 2,375 s on 16 vCPUs (AMD EPYC 9R45).", "the phases relaxed again in r²SCAN, in our DFT code, with steps from PET-MAD (96 atoms): 187 s on 8 vCPUs (AMD EPYC).", "r²SCAN relaxations and responses to fields and strains, for 3 phases, in our DFT code (96 atoms): 4,025 s on 16 vCPUs (Intel Xeon).", "the phases relaxed again in PBEsol, in our DFT code, with steps from PET-MAD (96 atoms): 149 s on 8 vCPUs (Intel Xeon).", "PBEsol relaxations and responses to fields and strains, for 3 phases, in our DFT code (96 atoms): 2,952 s on 16 vCPUs (Intel Xeon).", "the phases relaxed again in LDA, in our DFT code, with steps from PET-MAD (96 atoms): 460 s on 8 vCPUs (Intel Xeon).", "LDA relaxations and responses to fields and strains, for 3 phases, in our DFT code (96 atoms): 1,003 s on 16 vCPUs (Intel Xeon).", "HSE06 single points in our DFT code, with a search for lower electronic states (96 atoms): 654 s on 16 vCPUs (Intel Xeon)."]}